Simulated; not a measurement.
{"formula": "VW2Al", "space_group": "Ama2", "property": "surface energy and work function", "of": {"face": "(1 1 1)", "terminations": ["2 Al, with 2 W at 0.86 Å beneath it as cut", "VW, with VW at 0.85 Å and 2 W at 1.74 Å beneath it as cut"]}, "method": {"name": "r²SCAN on a slab", "program": "dft", "known_error": "In our r²SCAN tests, work functions were 0.2 eV too low on average and up to 0.7 (37 faces of 16 crystals), and five elements' mean surface energies within 21% of measurement; compounds' are untested."}, "notes": ["The surface stress is rough: in our test on one face of a metal, it went from 0.8 to 1.9 N/m with the mesh and the thickness.", "The slab's two sides differ, so its energy and stress are their means, and any pair of numbers is in the order of the terminations.", "The slab is bare and stoichiometric. A learned potential (PET-OMat) chose its cut and starting positions, from which r²SCAN relaxed it, with its middle held. A reconstruction may have been missed, and no other thickness was tried.", "The values leave out spin–orbit coupling."], "structure": {"cell": {"a": 4.975, "b": 6.877, "c": 6.906}, "sites": [["V", "4b", 0.25, 0.1275, 0], ["W", "4a", 0, 0, 0.3818], ["W", "4b", 0.25, 0.3757, 0.2517], ["Al", "4b", 0.25, 0.2576, 0.6281]], "relaxed_in": "r²SCAN", "starting_structure": "a calculated one from the Open Quantum Materials Database", "slab": {"atoms": 24, "thickness_A": 10.4, "surface_cell": {"a": 4.87, "b": 6.96, "gamma": 89.8}}}, "values": {"mean_surface_energy_J_per_m2": 3.02, "work_function_eV": [4.39, 3.59], "mean_tensile_surface_stress_averaged_over_directions_N_per_m": 3.3, "outer_atoms_move_out_from_slab_middle_A": [{"Al": -0.11}, {"W": -0.14, "V": -0.15}]}, "ground_state": {"method": "r²SCAN", "program": "dft", "energy_above_hull_meV_per_atom": 12, "magnetic_order": "none"}, "notes_on_the_results": {"notes": ["The cut breaks 20.6 W–Al (2.72 to 2.78 Å), 14.7 V–Al (2.69 to 2.76 Å), 14.7 V–W (2.44 to 3.04 Å), 11.8 W–W (2.49 to 3.02 Å) and 2.9 V–V (3.04 Å) bonds per nm², for the two new faces together.", "Another cut of this face gives 3.14 J/m², as the mean of its two sides."]}, "run_times": {"this_property": ["The learned potential PET-OMat, first guess at the structure, which DFT may not use (8 atoms): 13 s on 4 vCPUs (AMD EPYC).", "The learned potential PET-OMat, screening and relaxations of candidate slabs, 3 runs (at most 112 atoms): from 53 s (1 face) to 4.0 min (15 faces) on 16 vCPUs (AMD EPYC), summing to 5.8 min.", "r²SCAN relaxation in a fixed cell, 6 runs (cell with vacuum): from 76 s (24 atoms, 64 k-points, 7 steps) to 4.4 min (48 atoms, 36 k-points, 10 steps) on 16 vCPUs (Intel Xeon), summing to 14 min.", "r²SCAN single point, 11 runs: from 25 s (8 atoms, 2,016 k-points) to 3.0 min (48 atoms, 64 k-points, cell with vacuum) on 16 vCPUs (Intel Xeon), summing to 15 min.", "Together these used 9.4 vCPU-hours.", "These runs were for 6 cuts of its faces together."]}}